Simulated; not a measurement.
{"formula": "CuMnIn2Te4", "space_group": "I-42m", "property": "magnetic moments under pressure", "method": {"name": "r²SCAN+rVV10, from cells of slightly less and more volume with the shape and atoms relaxed, at 0 K", "program": "dft", "known_error": "In our tests of r²SCAN on three strongly magnetic metals, the net moment's fall with pressure was within 12% of the measured one in two of them, but three times too small in YFe₂, and in 29 crystals whose d ln m/d ln V was 1 or more, another meta-GGA found no magnetic order in half, and typically differed by a factor of two in the rest."}, "notes": ["The values leave out spin–orbit coupling.", "The remaining notes are on the crystal's structure and ground state.", "r²SCAN+rVV10 can give a metal moments that are too large, or that the real one lacks, and can choose the wrong order."], "structure": {"cell": {"a": 6.385, "c": 12.555}, "sites": [["Cu", "2a", 0, 0, 0], ["Mn", "2b", 0, 0, 0.5], ["In", "4d", 0, 0.5, 0.25], ["Te", "8i", 0.2425, 0.2425, 0.109]], "relaxed_in": "r²SCAN+rVV10", "starting_structure": "a calculated one from the Alexandria database"}, "values": {"log_moment_slope_with_log_volume": 0.45, "hydrostatic_bulk_modulus_GPa": 40.2}, "ground_state": {"method": "r²SCAN+rVV10", "program": "dft", "energy_above_hull_meV_per_atom": 104, "magnetic_order": "ferromagnetic"}, "notes_on_the_results": {"notes": ["With 2% less and more volume (steps of 0.02 in ln V), and the shape and atoms relaxed, in the same magnetic order, the pressure changes by +0.84 and −0.77 GPa, which is a bulk modulus of 40.2 GPa. Each 1% of volume changes a by 0.33% and c by 0.35%.", "The integral of the spin density's size, which is 0.62 μB per atom, changes by −0.99% when squeezed and by +0.83% when stretched, so d ln m/d ln V is 0.45. The net moment changes by −0.013 and +0.021 μB per formula unit."]}, "run_times": {"this_property": ["r²SCAN+rVV10 relaxation in a fixed cell, 7 runs (8 atoms, 392 k-points, spin-polarised): from 18 s to 43 s (both of those: 1 step) on 16 vCPUs, summing to 3.2 min."]}}